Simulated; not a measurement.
{"formula": "Sr3VN3", "space_group": "Cmcm", "property": "lattice thermal conductivity", "of": {"temperature_K": 600}, "method": {"name": "the phonons' Boltzmann equation with three-phonon, four-phonon and isotope scattering, and wave-like tunnelling between branches, on forces from r²SCAN", "program": "The DFT code, phono3py 4.13 and FourPhonon 1.3, with our own scripts for the force constants", "known_error": "In our test of r²SCAN near 300 K on 7 crystals with such strongly damped phonons, it was typically a factor of 1.4 from the measured value, and mostly too low."}, "notes": ["The crystal is taken as perfectly ordered, and any mixing of its elements on one kind of site, as in a solid solution, would usually lower the conductivity, and greatly if their masses differ widely.", "The conductivity is a mean over directions, for the perfect lattice as it is at 0 K, whether or not that survives to this temperature.", "The force constants were fitted to the forces in 100 randomly displaced supercells, with Born charges found by perturbation theory with r²SCAN.", "The strongest bonds set the cubic forces' share, which says little of a loosely held atom.", "The carriers' medians are weighted by the heat that each mode carries, and that of the free path needn't be the product of the other two. These medians follow whichever modes still carry the heat, so more scattering can raise them.", "Branches are counted from the lowest at each wavevector.", "The phonons' mesh has 630 wavevectors, and a listed mode's share of the heat is that of all its equivalent wavevectors together. The modes nearest Γ also stand for the longer waves that the mesh misses, so their shares, and those of the lowest frequencies, depend on the mesh. The four-phonon rates are sampled at random, so the lifetime and share of a mode that is scattered mostly that way can be far off.", "Tunnelling between branches is in the conductivity, and is left out of the shares of the heat and of the medians.", "An element's sites are numbered in the order in which the structure lists them.", "Wavevectors q are in the reciprocal axes of the conventional cell. After ≡ comes the shortest equivalent one."], "caution": "Some of these results are doubtful; see the notes after them.", "values": {"conductivity_W_per_m_K": 2.1, "conductivity_by_axis_W_per_m_K": {"a": 2.0, "b": 2.1, "c": 2.2}, "isotopically_pure_conductivity_W_per_m_K": 2.1, "conductivity_in_100_nm_grains_W_per_m_K": 1.5, "conductivity_by_axis_within_one_100_nm_grain_W_per_m_K": {"a": 1.4, "b": 1.4, "c": 1.6}, "frequency_below_which_heat_is_carried_in_100_nm_grains_cm-1": {"50%": 65, "90%": 280}, "percent_of_heat_by_the_lowest_three_branches_in_100_nm_grains": 48, "lattice_thermal_diffusivity_mm2_per_s": 1.0, "isochoric_heat_capacity_MJ_per_m3_K": 2.11, "heat_carriers": {"median_free_path_nm": 29, "median_speed_km_per_s": 2.8, "median_lifetime_ps": 7.1, "percent_of_heat_capacity_that_carries_half_the_heat": 0.27}, "frequency_below_which_heat_is_carried_cm-1": {"50%": 42, "90%": 208}, "percent_of_heat_by_frequency_cm-1": {"0 to 50": 56, "50 to 100": 22, "100 to 150": 9, "150 to 200": 2, "200 to 250": 3, "250 to 300": 2, "300 to 350": 1, "over 350": 5}, "percent_of_heat_by_branch": {"1": 18, "2": 39, "3": 8, "4": 11, "5": 2, "6": 2, "7 to 42": 20}, "modes_that_carry_the_most_heat": [{"branch": 2, "at": "q = (1/7, 0, 0)", "equivalent_wavevectors": 2, "frequency_cm-1": 16, "speed_km_per_s": 2.9, "lifetime_ps": 200, "percent_of_heat": 7.1}, {"branch": 2, "at": "q = (0, 1/5, 0)", "equivalent_wavevectors": 2, "frequency_cm-1": 19, "speed_km_per_s": 3.1, "lifetime_ps": 130, "percent_of_heat": 6.3}, {"branch": 2, "at": "q = (0, 0, 1/9)", "equivalent_wavevectors": 2, "frequency_cm-1": 22, "speed_km_per_s": 3.1, "lifetime_ps": 100, "percent_of_heat": 6.0}, {"branch": 2, "at": "q = (1/7, 1/5, 0)", "equivalent_wavevectors": 4, "frequency_cm-1": 25, "speed_km_per_s": 3.0, "lifetime_ps": 68, "percent_of_heat": 5.3}, {"branch": 1, "at": "q = (0, 0, 1/9)", "equivalent_wavevectors": 2, "frequency_cm-1": 20, "speed_km_per_s": 2.8, "lifetime_ps": 90, "percent_of_heat": 4.4}, {"branch": 4, "at": "q = (1/7, 1/5, 1/9)", "equivalent_wavevectors": 8, "frequency_cm-1": 57, "speed_km_per_s": 5.1, "lifetime_ps": 5.9, "percent_of_heat": 2.5}, {"branch": 4, "at": "q = (0, 1/5, 1/9)", "equivalent_wavevectors": 4, "frequency_cm-1": 50, "speed_km_per_s": 5.3, "lifetime_ps": 8.1, "percent_of_heat": 2.2}, {"branch": 1, "at": "q = (1/7, 0, 1/9)", "equivalent_wavevectors": 4, "frequency_cm-1": 26, "speed_km_per_s": 3.0, "lifetime_ps": 24, "percent_of_heat": 2.0}], "heat_capacity_weighted_anharmonic_linewidth_percent_of_frequency": 6.3, "cubic_forces_at_classical_thermal_displacements_percent_of_harmonic": 22, "four_phonon_percent_of_heat_carrying_phonons_scattering": 19, "tunnelling_percent_of_conductivity": 15}, "structure": {"cell": {"a": 8.889, "b": 10.87, "c": 5.413}, "sites": [["Sr", "4c", 0, 0.1093, 0.25], ["Sr", "8g", 0.208, 0.384, 0.25], ["V", "4c", 0, 0.7012, 0.25], ["N", "4c", 0, 0.8691, 0.25], ["N", "8g", 0.1833, 0.6292, 0.25]], "relaxed_in": "r²SCAN", "starting_structure": "a calculated one from the Open Quantum Materials Database"}, "ground_state": {"method": "r²SCAN", "program": "dft", "energy_above_hull_meV_per_atom": 65, "magnetic_order": "none"}, "notes_on_the_results": {"notes": ["The conductivity would be 26% higher without four-phonon scattering, and 1% lower in the relaxation-time approximation.", "Our own correction for the longest sound waves, which phono3py's mesh samples poorly, gives 15% of the conductivity.", "The grains' walls are taken to scatter every phonon. The conductivity in grains includes 0.32 W/(m K) of tunnelling, which was calculated again with the walls' scattering added to the modes' widths. The values by axis within one grain include tunnelling.", "Tunnelling isn't calculated again for the mean values without four-phonon scattering and with one isotope of each element, but is held at 0.32 W/(m K).", "By the fitted force constants, the lowest optical mode at Γ is 39 cm⁻¹, with 93% of its kinetic energy on Sr (56% on Sr2 and 37% on Sr1); and the lowest mode of the waves that double the cell, at the zone-boundary point q = (1, 0, 0) ≡ (0, 1, 0), is 47 cm⁻¹, with 67% of its kinetic energy on Sr (66% on Sr2), 17% on V and 16% on N (14% on N2). Under 40 cm⁻¹ the fit can be off by tens of cm⁻¹, and can hide a weak instability. A mode can be low because its atoms are heavy, so these shares needn't show which atom is held most loosely.", "At 600 K its phonons are strongly damped. Heat then also shifts their frequencies, which is left out, and can change the value by a third or more.", "A separate calculation of its harmonic spectrum, by frozen waves, found no imaginary mode at its own wavevectors.", "The remaining notes are on the crystal's structure and ground state.", "At its size, the gap in r²SCAN is typically 20 to 40% too narrow, by our tests, and can be under half the real one."]}, "run_times": {"this_property": ["Drawing of randomly displaced supercells: 2 s on 4 vCPUs (AMD EPYC).", "r²SCAN single point, 92 runs: from 8 s (56 atoms, 6 k-points) to 26 s (42 atoms, 3×3×3 k-mesh) on 16 vCPUs (AMD EPYC), summing to 22 min.", "r²SCAN single point, 12 runs (42 atoms): from 20 s (6 k-points) to 34 s (2×2×2 k-mesh) on 4 vCPUs (Intel Xeon), summing to 5.9 min.", "r²SCAN DFPT permittivity and Born charges with their ground state (14 atoms, 90 k-points, further k-points of its own for the field's response): 19 s on 16 vCPUs (AMD EPYC).", "phono3py and FourPhonon, phonon Boltzmann transport with three-phonon scattering and randomly sampled four-phonon processes, after a fit of force constants to given forces (14 atoms, 630 three-phonon q-points): 4.0 min on 16 vCPUs (AMD EPYC).", "Together these used 7.3 vCPU-hours."]}}